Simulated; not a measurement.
{"formula": "MgB9N", "space_group": "R-3m", "property": "core-level shift in X-ray photoemission", "of": {"line": "N 1s", "reference": "TiN, in space group 225"}, "method": {"name": "r²SCAN without spin–orbit coupling, with a core electron taken out of one atom in a supercell of 88 atoms, and the valence electrons relaxed (ΔSCF). Our own script subtracts the reference crystal's result", "program": "VASP 6.6.1, with our DFT code and pydefect 0.10.1 for a charged supercell's images", "known_error": "In our tests on 31 lines of mostly covalent crystals with a gap and no oxygen or halogen, it missed the measured shifts by 0.3 eV on average, usually too high, and by about 0.9 in diamond, AlN and ZnS, while in ionic oxides most shifts were about 1 eV too high."}, "notes": ["The hole leaves the supercell charged. The screening part includes a correction of +0.34 eV for its periodic images, with the electrons' permittivity of 6.7 to 7.3 that our DFT code gives in r²SCAN.", "Counted from the valence band's top, as the known error's measurements of such crystals are too, a shift tells as much of that top as of the atom's charge. Counted from the Fermi level, as most spectra are, the line would lie higher by up to that top's real distance from the conduction band. The top is r²SCAN's, whose error differs between kinds of state, so a small shift between two crystals with unlike tops may be the functional's.", "A positive shift is a higher binding energy than the reference's. The initial-state part is from the level's depth in the ground state, and the screening part is positive where the hole is screened less well than in the reference. Satellites, vibrations and surfaces are left out.", "The level's depth is from the crystal's own cell, and the screening part from two runs of the supercell with the same settings, with the hole and without. There the hole's atom is a species of its own, and the others may have softer PAW files.", "The reference was calculated at its measured structure.", "The remaining notes are on the crystal's structure and ground state.", "The gap in r²SCAN is typically 20 to 30% too narrow, by our tests."], "values": {"binding_energy_from_the_valence_band_top_eV": 396.89, "binding_energy_shift_eV": -0.28, "initial_state_part_eV": -1.8, "screening_part_eV": 1.52, "counted_from": "the valence band's top", "reference_counted_from": "the Fermi level"}, "structure": {"cell": {"a": 5.478, "c": 19.987}, "sites": [["Mg", "6c", 0, 0, 0.1959], ["B", "18h", 0.1059, 0.8941, 0.5362], ["B", "18h", 0.1078, 0.8922, 0.0676], ["B", "18h", 0.1562, 0.8438, 0.6827], ["N", "6c", 0, 0, 0.3004]], "relaxed_in": "r²SCAN", "starting_structure": "a measured one from the Crystallography Open Database"}, "ground_state": {"method": "r²SCAN", "program": "our DFT code", "energy_above_hull_meV_per_atom": 0, "magnetic_order": "none"}, "run_times": {"this_property": ["Our DFT code, r²SCAN DFPT permittivity and Born charges with their ground state (22 atoms, 128 k-points, 128-point k-mesh for the density and further k-points of its own for the field's response): 10 s on 16 vCPUs (AMD EPYC).", "pydefect, image-charge correction: 2 s on 4 vCPUs (AMD EPYC).", "Its runs, timed or not, include those on its reference."]}}